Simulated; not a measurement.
{"formula": "NaBaSbS3", "space_group": "P2_1/c", "property": "infrared spectrum", "method": {"name": "r²SCAN+rVV10, from the harmonic vibrations at Γ and the Born charges, with the response to a field in r²SCAN", "program": "dft", "known_error": "In our tests of r²SCAN on 200 measured infrared and Raman lines of 41 crystals, half of the frequencies were within 1.6% and nine in ten within 7%, soft ones worst, but no intensity was compared with a measurement."}, "notes": ["By symmetry, the optical modes are 18Ag + 18Bg, seen in Raman spectra alone; and 17Au + 16Bu, seen in infrared spectra alone.", "Only a few kinds of bond are examined in naming a mode's motion, so it may also stretch others.", "The lines are at their harmonic, transverse frequencies. Stability away from Γ wasn't calculated. Intensities are areas, averaged over directions and for a mole of the formula as it's written. A relative one has the largest as 100, and is null where symmetry forbids the line. Brackets give the direction of the field that is absorbed. Only the main shares of the kinetic energy are given.", "The values leave out spin–orbit coupling.", "The remaining notes are on the crystal's structure and ground state.", "The gap in r²SCAN+rVV10 is typically 20 to 30% too narrow, by our tests."], "values": {"infrared_active_lines": 33, "strongest_line_cm-1": 289, "its_intensity_km_per_mol": 418, "total_intensity_km_per_mol": 1758, "highest_polar_longitudinal_frequency_cm-1": 351, "lines": [{"frequency_cm-1": 35, "symmetry": "Au (∥ b)", "relative_intensity": 0, "raman_active": false, "kinetic_energy": "Ba 45%, Sb 30%, S 21%"}, {"frequency_cm-1": 46, "symmetry": "Au (∥ b)", "relative_intensity": 0, "raman_active": false, "kinetic_energy": "Ba 43%, Sb 32%, S 21%"}, {"frequency_cm-1": 47, "symmetry": "Ag", "relative_intensity": null, "raman_active": true, "kinetic_energy": "Sb 57%, S 25%", "motion": "shifts SbS₃ groups"}, {"frequency_cm-1": 53, "symmetry": "Bg", "relative_intensity": null, "raman_active": true, "kinetic_energy": "Ba 37%, Sb 25%, S 25%"}, {"frequency_cm-1": 57, "symmetry": "Ag", "relative_intensity": null, "raman_active": true, "kinetic_energy": "Sb 35%, Ba 27%, S 24%"}, {"frequency_cm-1": 62, "symmetry": "Bg", "relative_intensity": null, "raman_active": true, "kinetic_energy": "Ba 55%, Sb 27%"}, {"frequency_cm-1": 65, "symmetry": "Ag", "relative_intensity": null, "raman_active": true, "kinetic_energy": "Ba 60%, Sb 21%"}, {"frequency_cm-1": 65, "symmetry": "Bg", "relative_intensity": null, "raman_active": true, "kinetic_energy": "Sb 62%, S 25%", "motion": "shifts SbS₃ groups"}, {"frequency_cm-1": 69, "symmetry": "Ag", "relative_intensity": null, "raman_active": true, "kinetic_energy": "Ba 51%, Sb 32%"}, {"frequency_cm-1": 70, "symmetry": "Bu (⊥ b)", "relative_intensity": 3, "raman_active": false, "kinetic_energy": "Sb 53%, S 27%, Ba 17%", "motion": "shifts SbS₃ groups"}, {"frequency_cm-1": 72, "symmetry": "Bg", "relative_intensity": null, "raman_active": true, "kinetic_energy": "Ba 42%, Sb 39%, S 16%"}, {"frequency_cm-1": 74, "symmetry": "Au (∥ b)", "relative_intensity": 2, "raman_active": false, "kinetic_energy": "Ba 38%, Sb 34%, S 27%"}, {"frequency_cm-1": 77, "symmetry": "Bu (⊥ b)", "relative_intensity": 0, "raman_active": false, "kinetic_energy": "Ba 74%"}, {"frequency_cm-1": 82, "symmetry": "Bu (⊥ b)", "relative_intensity": 7, "raman_active": false, "kinetic_energy": "Sb 40%, Ba 36%, S 17%"}, {"frequency_cm-1": 83, "symmetry": "Au (∥ b)", "relative_intensity": 0, "raman_active": false, "kinetic_energy": "Ba 31%, Na 30%, S 23%"}, {"frequency_cm-1": 84, "symmetry": "Bg", "relative_intensity": null, "raman_active": true, "kinetic_energy": "Ba 51%, Sb 32%"}, {"frequency_cm-1": 84, "symmetry": "Ag", "relative_intensity": null, "raman_active": true, "kinetic_energy": "Ba 37%, Sb 33%, S 18%"}, {"frequency_cm-1": 94, "symmetry": "Au (∥ b)", "relative_intensity": 1, "raman_active": false, "kinetic_energy": "Sb 35%, Ba 29%, Na 21%"}, {"frequency_cm-1": 95, "symmetry": "Bu (⊥ b)", "relative_intensity": 5, "raman_active": false, "kinetic_energy": "Ba 58%, Sb 20%"}, {"frequency_cm-1": 97, "symmetry": "Bg", "relative_intensity": null, "raman_active": true, "kinetic_energy": "Ba 38%, S 27%, Na 20%"}, {"frequency_cm-1": 97, "symmetry": "Ag", "relative_intensity": null, "raman_active": true, "kinetic_energy": "Ba 63%, Sb 16%"}, {"frequency_cm-1": 103, "symmetry": "Bg", "relative_intensity": null, "raman_active": true, "kinetic_energy": "Na 36%, Ba 28%, Sb 25%"}, {"frequency_cm-1": 105, "symmetry": "Au (∥ b)", "relative_intensity": 0, "raman_active": false, "kinetic_energy": "Ba 36%, Sb 28%, S 20%"}, {"frequency_cm-1": 105, "symmetry": "Bu (⊥ b)", "relative_intensity": 8, "raman_active": false, "kinetic_energy": "Na 77%"}, {"frequency_cm-1": 107, "symmetry": "Ag", "relative_intensity": null, "raman_active": true, "kinetic_energy": "Na 49%, S 28%, Ba 18%"}, {"frequency_cm-1": 115, "symmetry": "Ag", "relative_intensity": null, "raman_active": true, "kinetic_energy": "Na 61%, S 25%"}, {"frequency_cm-1": 119, "symmetry": "Bu (⊥ b)", "relative_intensity": 10, "raman_active": false, "kinetic_energy": "S 48%, Na 31%, Sb 16%"}, {"frequency_cm-1": 122, "symmetry": "Au (∥ b)", "relative_intensity": 0, "raman_active": false, "kinetic_energy": "S 51%, Na 45%"}, {"frequency_cm-1": 123, "symmetry": "Bg", "relative_intensity": null, "raman_active": true, "kinetic_energy": "S 51%, Na 35%"}, {"frequency_cm-1": 130, "symmetry": "Bu (⊥ b)", "relative_intensity": 16, "raman_active": false, "kinetic_energy": "S 54%, Na 44%"}, {"frequency_cm-1": 136, "symmetry": "Bg", "relative_intensity": null, "raman_active": true, "kinetic_energy": "Na 70%, S 27%"}, {"frequency_cm-1": 137, "symmetry": "Ag", "relative_intensity": null, "raman_active": true, "kinetic_energy": "Na 46%, S 41%"}, {"frequency_cm-1": 139, "symmetry": "Au (∥ b)", "relative_intensity": 14, "raman_active": false, "kinetic_energy": "S 66%, Na 21%"}, {"frequency_cm-1": 144, "symmetry": "Ag", "relative_intensity": null, "raman_active": true, "kinetic_energy": "S 61%, Na 22%"}, {"frequency_cm-1": 146, "symmetry": "Bu (⊥ b)", "relative_intensity": 1, "raman_active": false, "kinetic_energy": "S 56%, Na 23%, Sb 16%"}, {"frequency_cm-1": 151, "symmetry": "Au (∥ b)", "relative_intensity": 0, "raman_active": false, "kinetic_energy": "Na 67%, S 20%"}, {"frequency_cm-1": 153, "symmetry": "Ag", "relative_intensity": null, "raman_active": true, "kinetic_energy": "S 71%, Na 21%", "motion": "turns SbS₃ groups"}, {"frequency_cm-1": 155, "symmetry": "Bu (⊥ b)", "relative_intensity": 2, "raman_active": false, "kinetic_energy": "S 52%, Na 39%"}, {"frequency_cm-1": 155, "symmetry": "Bg", "relative_intensity": null, "raman_active": true, "kinetic_energy": "S 84%"}, {"frequency_cm-1": 164, "symmetry": "Bg", "relative_intensity": null, "raman_active": true, "kinetic_energy": "S 49%, Na 40%"}, {"frequency_cm-1": 166, "symmetry": "Au (∥ b)", "relative_intensity": 4, "raman_active": false, "kinetic_energy": "S 54%, Na 29%"}, {"frequency_cm-1": 187, "symmetry": "Au (∥ b)", "relative_intensity": 5, "raman_active": false, "kinetic_energy": "S 82%", "motion": "turns SbS₃ groups"}, {"frequency_cm-1": 187, "symmetry": "Bg", "relative_intensity": null, "raman_active": true, "kinetic_energy": "S 86%", "motion": "turns SbS₃ groups"}, {"frequency_cm-1": 192, "symmetry": "Bu (⊥ b)", "relative_intensity": 16, "raman_active": false, "kinetic_energy": "S 83%"}, {"frequency_cm-1": 195, "symmetry": "Ag", "relative_intensity": null, "raman_active": true, "kinetic_energy": "S 87%"}, {"frequency_cm-1": 201, "symmetry": "Bu (⊥ b)", "relative_intensity": 30, "raman_active": false, "kinetic_energy": "S 86%", "motion": "bends SbS₃ groups"}, {"frequency_cm-1": 204, "symmetry": "Ag", "relative_intensity": null, "raman_active": true, "kinetic_energy": "S 89%", "motion": "bends SbS₃ groups"}, {"frequency_cm-1": 207, "symmetry": "Bu (⊥ b)", "relative_intensity": 10, "raman_active": false, "kinetic_energy": "S 85%", "motion": "bends SbS₃ groups"}, {"frequency_cm-1": 211, "symmetry": "Au (∥ b)", "relative_intensity": 3, "raman_active": false, "kinetic_energy": "S 92%", "motion": "bends SbS₃ groups"}, {"frequency_cm-1": 213, "symmetry": "Au (∥ b)", "relative_intensity": 22, "raman_active": false, "kinetic_energy": "S 86%", "motion": "bends SbS₃ groups"}, {"frequency_cm-1": 213, "symmetry": "Ag", "relative_intensity": null, "raman_active": true, "kinetic_energy": "S 76%, Na 18%"}, {"frequency_cm-1": 215, "symmetry": "Bg", "relative_intensity": null, "raman_active": true, "kinetic_energy": "S 88%", "motion": "bends SbS₃ groups"}, {"frequency_cm-1": 224, "symmetry": "Au (∥ b)", "relative_intensity": 21, "raman_active": false, "kinetic_energy": "Na 50%, S 49%"}, {"frequency_cm-1": 226, "symmetry": "Bg", "relative_intensity": null, "raman_active": true, "kinetic_energy": "S 77%, Na 17%", "motion": "bends SbS₃ groups"}, {"frequency_cm-1": 231, "symmetry": "Bu (⊥ b)", "relative_intensity": 28, "raman_active": false, "kinetic_energy": "S 61%, Na 34%"}, {"frequency_cm-1": 235, "symmetry": "Ag", "relative_intensity": null, "raman_active": true, "kinetic_energy": "S 71%, Na 24%", "motion": "bends SbS₃ groups"}, {"frequency_cm-1": 236, "symmetry": "Bg", "relative_intensity": null, "raman_active": true, "kinetic_energy": "S 65%, Na 32%"}, {"frequency_cm-1": 288, "symmetry": "Ag", "relative_intensity": null, "raman_active": true, "kinetic_energy": "S 78%, Sb 21%", "motion": "stretches Sb–S antisymmetrically"}, {"frequency_cm-1": 289, "symmetry": "Bu (⊥ b)", "relative_intensity": 100, "raman_active": false, "kinetic_energy": "S 78%, Sb 22%", "motion": "stretches Sb–S antisymmetrically"}, {"frequency_cm-1": 293, "symmetry": "Au (∥ b)", "relative_intensity": 30, "raman_active": false, "kinetic_energy": "S 78%, Sb 21%", "motion": "stretches Sb–S antisymmetrically"}, {"frequency_cm-1": 295, "symmetry": "Bg", "relative_intensity": null, "raman_active": true, "kinetic_energy": "S 79%, Sb 20%", "motion": "stretches Sb–S antisymmetrically"}, {"frequency_cm-1": 303, "symmetry": "Au (∥ b)", "relative_intensity": 48, "raman_active": false, "kinetic_energy": "S 83%, Sb 16%", "motion": "stretches Sb–S antisymmetrically"}, {"frequency_cm-1": 306, "symmetry": "Ag", "relative_intensity": null, "raman_active": true, "kinetic_energy": "S 80%, Sb 19%", "motion": "stretches Sb–S antisymmetrically"}, {"frequency_cm-1": 311, "symmetry": "Bg", "relative_intensity": null, "raman_active": true, "kinetic_energy": "S 82%, Sb 17%", "motion": "stretches Sb–S"}, {"frequency_cm-1": 332, "symmetry": "Bu (⊥ b)", "relative_intensity": 2, "raman_active": false, "kinetic_energy": "S 79%, Sb 19%", "motion": "stretches Sb–S antisymmetrically"}, {"frequency_cm-1": 335, "symmetry": "Bu (⊥ b)", "relative_intensity": 27, "raman_active": false, "kinetic_energy": "S 86%", "motion": "stretches Sb–S symmetrically"}, {"frequency_cm-1": 339, "symmetry": "Ag", "relative_intensity": null, "raman_active": true, "kinetic_energy": "S 85%, Sb 15%", "motion": "stretches Sb–S symmetrically"}, {"frequency_cm-1": 343, "symmetry": "Au (∥ b)", "relative_intensity": 4, "raman_active": false, "kinetic_energy": "S 86%", "motion": "stretches Sb–S"}, {"frequency_cm-1": 353, "symmetry": "Bg", "relative_intensity": null, "raman_active": true, "kinetic_energy": "S 83%, Sb 15%", "motion": "stretches Sb–S"}]}, "structure": {"cell": {"a": 6.059, "b": 14.215, "c": 7.785, "beta": 105.29}, "sites": [["Na", "4e", 0.2471, 0.2098, 0.0674], ["Ba", "4e", 0.3319, 0.5816, 0.7266], ["Sb", "4e", 0.127, 0.5976, 0.1656], ["S", "4e", 0.1946, 0.0421, 0.8581], ["S", "4e", 0.2414, 0.7175, 0.3924], ["S", "4e", 0.2866, 0.1199, 0.3901]], "relaxed_in": "r²SCAN+rVV10", "starting_structure": "a measured one from the Crystallography Open Database"}, "ground_state": {"method": "r²SCAN+rVV10", "program": "dft", "energy_above_hull_meV_per_atom": 0, "magnetic_order": "none"}, "notes_on_the_results": {"notes": ["The Born charges, as means over directions and each element's atoms, are 1.19 for Na, 2.64 for Ba, 2.28 for Sb and −2.04 for S. A line's dipole needn't follow from the mean Born charges, since their principal values run from 1.36 to 2.85 for Sb and from −3.21 to −1.16 for S."]}, "run_times": {"this_property": ["r²SCAN+rVV10 finite-difference Γ-point phonons with their ground state (24 atoms, 24 k-points): 6.7 min on 16 vCPUs (Intel Xeon).", "r²SCAN DFPT permittivity and Born charges with their ground state (24 atoms, 24 k-points, 90-point k-mesh for the density and further k-points of its own for the field's response): 4.9 min on 16 vCPUs (Intel Xeon).", "Together these used 3.1 vCPU-hours."]}}